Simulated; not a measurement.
{"formula": "UAu2Al", "space_group": "Pnma", "property": "relaxed structure and formation energy", "method": {"name": "r²SCAN", "program": "dft", "known_error": "On compounds of Pa to Cm in our tests, with or without rVV10, it missed over 50 measured formation enthalpies by 0.07 to 0.08 eV per atom and 147 volumes by 2.2% on average. Its competing phases and elements may have used any of our builds. Put on one zero, their energies agreed within 0.13 meV per atom in nine of ten, but about one magnetic run in fifty ended in another state."}, "notes": ["A learned potential took the relaxation's first steps, and DFT finished it. No distortion of lower symmetry was looked for, except any that an order of spins or orbitals brings, so the crystal may be unstable against one.", "The values with spin–orbit coupling rest on a further run, with no atom moved and the spins started along c. All the others leave it out. With Pa to Cm we haven't tested the coupling's effect on the formation energy against measurement, and it can differ much between functionals and between programs.", "The hull is built from a list of measured and predicted phases of these elements, in the same method. Most of those were relaxed by a learned potential and then loosely by DFT, which in a few left the potential's cell as it was.", "In our tests the cohesive energies of 22 transition metals missed by 0.4 eV per atom on average, and a compound carries its elements' errors in proportion.", "In our tests the cohesive energies of Th to Cm missed by up to 1 eV per atom.", "The states at the Fermi level are averaged over about 0.1 eV.", "The formation energy is relative to α-U, fcc Au and fcc Al.", "A partly filled 5f shell has several states in r²SCAN, and a calculation can end in one that is up to 0.1 eV per atom above the lowest, with another gap and another ranking of the magnetic orders. In our tests, r²SCAN's volumes for metals with moments on uranium ran from 4% too small to 7% too large.", "The moments on uranium are the spins alone, without the orbital moment, which opposes the spin and is usually as large or larger. The real moments on uranium, and their order, may be quite different, and in many such metals they vanish.", "Uranium has no stable isotope, so this crystal is radioactive.", "DFT can miss strong correlation in the 5f bands of uranium, so the real states at the Fermi level may be quite different.", "r²SCAN can give a metal moments that are too large, or that the real one lacks, and can choose the wrong order."], "structure": {"cell": {"a": 8.456, "b": 6.94, "c": 5.632}, "sites": [["U", "4c", 0.0589, 0.25, 0.1559], ["Au", "8d", 0.1732, 0.0449, 0.6257], ["Al", "4c", 0.3901, 0.25, 0.8428]], "relaxed_in": "r²SCAN", "before_relaxation": {"source": "a calculated one from the Materials Project", "space_group": "Pnma", "cell": {"a": 8.406, "b": 6.933, "c": 5.651}, "sites": [["U", "4c", 0.0533, 0.25, 0.1509], ["Au", "8d", 0.1789, 0.0441, 0.6164], ["Al", "4c", 0.395, 0.25, 0.8416]]}}, "values": {"formation_energy_eV_per_atom": -0.47, "energy_above_hull_meV_per_atom": 44, "cohesive_energy_eV_per_atom": 4.45, "band_gap_eV": 0.0, "states_at_fermi_level_per_eV_per_atom": 0.66, "unenhanced_sommerfeld_coefficient_mJ_per_K2_per_mol_of_atoms": 1.56, "density_g_per_cm3": 13.24, "volume_Å3_per_atom": 20.66, "magnetic_order": "antiferromagnetic", "kind_of_order_is_decided_in_this_method": true, "net_moment_μB_per_formula_unit": 0.0, "formation_energy_with_spin_orbit_eV_per_atom": -0.491, "band_gap_with_spin_orbit_eV": 0.0, "states_at_fermi_level_with_spin_orbit_per_eV_per_atom": 0.76, "dimensions_of_bonding": 3, "is_polar": false, "nearest_neighbours_Å": {"Au–Al": 2.62, "U–Au": 3.06}, "neighbours": {"U": "8 Au at 3.06 to 3.45 Å and 3 Al (1 at 3.15, 1 at 3.16 and 1 at 3.31 Å)", "Au": "3 Al (1 at 2.62, 1 at 2.65 and 1 at 2.79 Å), 4 Au (1 at 2.85, 2 at 3.16 and 1 at 3.31 Å) and 4 U at 3.06 to 3.45 Å", "Al": "6 Au (2 at 2.62, 2 at 2.65 and 2 at 2.79 Å) and 3 U (1 at 3.15, 1 at 3.16 and 1 at 3.31 Å)"}, "lowest_mixture_of_other_formulas": [{"formula": "UAu2Al2", "space_group": "P4/nmm", "share_of_atoms": 0.625, "formation_energy_eV_per_atom": -0.533, "structure_is_from": "the Materials Project"}, {"formula": "UAu2", "space_group": "P6/mmm", "share_of_atoms": 0.375, "formation_energy_eV_per_atom": -0.482, "structure_is_from": "the Materials Project"}], "energy_above_that_mixture_meV_per_atom": 44}, "measured": ["Measured: Sommerfeld coefficient 25.5 mJ/(K²·mol of atoms) (YPd2Si type, low-temperature C/T, lowest T or extrapolated to 0 K).", "Measured: band gap 0 eV (YPd2Si type, a metal, no gap)."], "notes_on_the_results": {"notes": ["Learned potentials relaxed some other structures of this formula and put them higher, and DFT didn't calculate them. The nearest is in space group Fm-3m, and is estimated to lie about 75 meV per atom higher.", "The relaxed crystal is itself among the listed phases, one from the Materials Project, and the Materials Project or the COD lists a sample in its space group."]}, "run_times": {"relaxation_and_ground_state": ["r²SCAN single point, 2 runs (16 atoms): 29 s (144 k-points, light settings) and 34 s (36 k-points, spin-polarised) on 4 vCPUs (AMD EPYC).", "r²SCAN single point, 17 runs (spin-polarised): from 15 s (16 atoms, 144 k-points, light settings) to 1.7 min (32 atoms, 80 k-points, light settings) on 16 vCPUs (AMD EPYC), summing to 16 min.", "r²SCAN relaxation, 2 runs (16 atoms, 120 k-points, spin-polarised, 6 steps): 4.7 to 7.9 min each on 16 vCPUs (AMD EPYC).", "r²SCAN single point, 2 runs (16 atoms, 144 k-points, spin-polarised, light settings): 2.3 to 7.1 min each on 16 vCPUs (AMD EPYC).", "r²SCAN single point with band energies (16 atoms, 280 k-points, bands at 220 k-points, spin-polarised): 85 s on 16 vCPUs (AMD EPYC).", "r²SCAN single point with density of states (16 atoms, 64 k-points, 512-point k-mesh for the density of states, spin-polarised): 34 s on 16 vCPUs (AMD EPYC).", "r²SCAN+SOC single point with density of states (16 atoms, 64 k-points, 512-point k-mesh for the density of states): 2.3 min on 16 vCPUs (AMD EPYC).", "Together these used 11 vCPU-hours."]}}